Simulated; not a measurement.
{"formula": "Sr2MgGe2O7", "space_group": "P-42_1m", "property": "lattice thermal conductivity", "of": {"temperature_K": 600}, "method": {"name": "the phonons' Boltzmann equation with three-phonon, four-phonon and isotope scattering, and wave-like tunnelling between branches, on forces from r²SCAN", "program": "The DFT code, phono3py 4.13 and FourPhonon 1.3, with our own scripts for the force constants", "known_error": "In our tests near 300 K, some in PBEsol, crystals that were too anharmonic for this method or had imaginary modes came out at 0.3 to 4 times the measured value."}, "notes": ["The crystal is taken as perfectly ordered, and any mixing of its elements on one kind of site, as in a solid solution, would usually lower the conductivity, and greatly if their masses differ widely.", "An element's sites are numbered in the order in which the structure lists them.", "Wavevectors q are in the reciprocal axes of the conventional cell.", "The remaining notes are on the crystal's structure and ground state.", "The gap in r²SCAN is typically 20 to 30% too narrow, by our tests."], "caution": "Some of these results are doubtful; see the notes after them.", "values": {"conductivity_W_per_m_K": null}, "structure": {"cell": {"a": 8.175, "c": 5.318}, "sites": [["Sr", "4e", 0.1652, 0.6652, 0.4917], ["Mg", "2a", 0, 0, 0], ["Ge", "4e", 0.3572, 0.8572, 0.0505], ["O", "2c", 0, 0.5, 0.817], ["O", "4e", 0.3615, 0.8615, 0.7261], ["O", "8f", 0.0816, 0.1783, 0.7949]], "relaxed_in": "r²SCAN", "starting_structure": "a calculated one from the Materials Project"}, "ground_state": {"method": "r²SCAN", "program": "dft", "energy_above_hull_meV_per_atom": 0, "magnetic_order": "none"}, "notes_on_the_results": {"notes": ["The conductivity isn't settled, since at 600 K the calculated widths of its phonons are on average 13.0% of their frequencies, and we trust this perturbation theory only up to 8%. Without four-phonon scattering, whose calculated rates are unsure once they are so high, the mean width would be 8.6%. The fitted force constants give no imaginary phonon.", "The solution itself came to 0.96 W/(m K), as a mean over directions. That and the figures below may be far off, and count as no values. In our tests, crystals that were too anharmonic mostly came out at 0.4 to 0.9 times their measured conductivities, but CuI at 4 times. The force constants were fitted to the forces in 58 randomly displaced supercells, with Born charges found by perturbation theory with r²SCAN.", "By direction, the solution came to 1.07 W/(m K) in the plane of a and b, and 0.75 along c.", "The heat capacity is 2.57 MJ/(m³ K). In displacements as large as classical thermal motion's, the cubic forces are 22% of the harmonic ones. The strongest bonds set that figure, which says little of a loosely held atom. Over all the modes, most of which carry little heat, the phonons' widths are on average 13.0% of their frequencies, and would be 8.6% without four-phonon scattering. Four-phonon collisions make 39% of the scattering of those that carry the heat.", "Half of the heat is carried by phonons below 69 cm⁻¹, and nine tenths below 531, in a spectrum that reaches 867 and whose widest gap runs from 589 to 727. Half is carried by free paths of over 0.92 nm, in modes that hold 1.4% of the heat capacity. Half is carried by phonons that are faster than 2.4 km/s, and half by those that live longer than 0.46 ps. These medians follow whichever modes still carry the heat, so more scattering can raise them.", "By frequency, in steps of 100 cm⁻¹ from zero, the shares of the heat are 57, 11, 10, 9, 2, 4, 0 and 3%, with 3% above 800. By branch, counted from the lowest at each wavevector, the first 6 carry 8, 22, 16, 4, 2 and 1%, and the other 66 together 47%.", "These are the 8 modes with the largest shares of the heat on this mesh of 225 wavevectors, each with its number of equivalent wavevectors, its frequency, speed and lifetime, and their joint share: branch 2 at q = (1/5, 0, 0), ×4, 28 cm⁻¹, 3.3 km/s, 8.6 ps, 11.3%; branch 3 at q = (0, 0, 1/9), ×2, 40 cm⁻¹, 5.6 km/s, 4.2 ps, 6.3%; branch 3 at q = (1/5, 0, 0), ×4, 44 cm⁻¹, 4.8 km/s, 1.8 ps, 5.1%; branch 1 at q = (1/5, 0, 1/9), ×8, 33 cm⁻¹, 2.9 km/s, 1.8 ps, 2.8%; branch 4 at q = (1/5, 1/5, 0), ×4, 65 cm⁻¹, 4.7 km/s, 1.3 ps, 2.8%; branch 2 at q = (1/5, 1/5, 1/9), ×8, 41 cm⁻¹, 2.9 km/s, 1.8 ps, 2.6%; branch 2 at q = (1/5, 1/5, 2/9), ×8, 56 cm⁻¹, 2.6 km/s, 2.3 ps, 2.4%; branch 2 at q = (1/5, 1/5, 0), ×4, 33 cm⁻¹, 2.5 km/s, 2.8 ps, 1.8%. The modes nearest Γ also stand for the longer waves that the mesh misses, so their shares, and those of the lowest frequencies, depend on the mesh. The four-phonon rates are sampled at random, so the lifetime and share of a mode that is scattered mostly that way can be far off.", "It would be 33% higher without four-phonon scattering, the same with one isotope of each element, and the same by relaxation times, which treat every collision as resisting the flow. Tunnelling between modes gives 65% of it, or 0.63 W/(m K), which is left out of the shares of the heat above. Our own correction for the longest sound waves, which phono3py's mesh samples poorly, gives 5% of the conductivity. In grains of 100 nm, whose walls scatter every phonon, it is 0.94 W/(m K), or 98% as much. Of the heat in those grains, tunnelling aside, half is carried below 79 cm⁻¹ and nine tenths below 543, and the lowest three branches carry 43%. With the bulk crystal's tunnelling, the conductivity within such a grain is 1.05 W/(m K) along a, 1.05 along b and 0.73 along c. Tunnelling isn't calculated again for the mean values without four-phonon scattering, with one isotope of each element and in grains, but is held at 0.63 W/(m K).", "By the fitted force constants, the lowest optical mode at Γ is 66 cm⁻¹, moving the atoms mostly perpendicular to c, with 95% of its kinetic energy on Sr; and the lowest mode of the waves that double the cell, at X, is 42 cm⁻¹, with 42% of its kinetic energy on Sr, 35% on O (23% on O3) and 20% on Ge.", "At 600 K its phonons are strongly damped. Heat then also shifts their frequencies, which is left out, and can change the value by a third or more.", "A separate calculation of its harmonic spectrum, by frozen waves, found no imaginary mode at its own wavevectors."]}, "run_times": {"this_property": ["Drawing of randomly displaced supercells: 2 s on 4 vCPUs (AMD EPYC).", "r²SCAN single point, 62 runs: from 9 s (72 atoms, 4 k-points) to 38 s (120 atoms, 2×2×2 k-mesh) on 16 vCPUs (AMD EPYC), summing to 18 min.", "r²SCAN DFPT permittivity and Born charges with their ground state (24 atoms, 24 k-points, further k-points of its own for the field's response): 29 s on 16 vCPUs (AMD EPYC).", "phono3py and FourPhonon, phonon Boltzmann transport with three-phonon scattering and randomly sampled four-phonon processes, after a fit of force constants to given forces (24 atoms, 225 three-phonon q-points): 3.6 min on 16 vCPUs (AMD EPYC).", "Together these used 5.9 vCPU-hours."]}}